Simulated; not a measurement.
{"formula": "Cs4OCl2", "space_group": "C2/m", "property": "spin–orbit splittings at the band edges", "method": {"name": "r²SCAN with spin–orbit coupling", "program": "dft", "known_error": "In our tests on 11 semiconductors with no atom heavier than tellurium, r²SCAN's split-off energies were typically 5% under the measured ones (in Carrier and Wei, arXiv:cond-mat/0403409), while its gaps are usually too narrow, and its spin splittings have had only one test against measurement (Sakano et al., arXiv:1205.3005)."}, "notes": ["The bands, and so the gap, were made self-consistent with spin–orbit coupling, with no atom moved.", "The crystal has an inversion, which with time reversal keeps every level twofold, so no band's spins are split.", "Coordinates of k are in the reciprocal axes of the conventional cell.", "The remaining notes are on the crystal's structure and ground state.", "The gap in r²SCAN+rVV10 is typically 20 to 30% too narrow, by our tests."], "values": {"r²SCAN_gap_without_the_coupling_eV": 2.14, "r²SCAN_gap_with_the_coupling_eV": 2.13, "valence_top_at": "zone-boundary point k = (0.5, 0.5, 0)", "conduction_bottom_at": "Γ", "valence_spin_splitting_meV": 0, "valence_spin_splitting_coefficient_α_eV_Å": 0, "conduction_spin_splitting_meV": 0, "conduction_spin_splitting_coefficient_α_eV_Å": 0}, "structure": {"cell": {"a": 13.269, "b": 4.405, "c": 9.092, "beta": 114.3}, "sites": [["Cs", "4i", 0.0601, 0, 0.3374], ["Cs", "4i", 0.349, 0, 0.9495], ["O", "2a", 0, 0, 0], ["Cl", "4i", 0.3411, 0, 0.3342]], "relaxed_in": "r²SCAN+rVV10", "starting_structure": "a calculated one from the Alexandria database"}, "ground_state": {"method": "r²SCAN+rVV10", "program": "dft", "energy_above_hull_meV_per_atom": 29, "magnetic_order": "none"}, "notes_on_the_results": {"notes": ["Without the coupling, the valence edge at the zone-boundary point k = (0.5, 0.5, 0) has three levels within 277 meV. With it, the second pair of levels there lies 137 meV lower than the first, and the third 284 meV lower. The closest fit to one threefold level has a split-off energy of 47 meV. That doesn't count as a value, since unrelated levels can fit so small an energy by chance.", "Without the coupling, the conduction edge isn't a threefold level that lies clear of the other bands, so it gets no split-off energy."]}, "run_times": {"this_property": ["r²SCAN single point, 2 runs (7 atoms): 9 s (45 k-points) and 19 s (189 k-points) on 4 vCPUs (Intel Xeon).", "r²SCAN single point with band energies, 2 runs (7 atoms, 45 k-points): 10 s (bands at 19 k-points) and 20 s (bands at 90 k-points) on 4 vCPUs (Intel Xeon).", "r²SCAN+SOC single point with band energies (7 atoms, 45 k-points, with a search for the band edges over many further k-points): 17 s on 16 vCPUs (Intel Xeon).", "Together these used 8.4 vCPU-minutes."]}}